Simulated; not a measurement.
{"formula": "Ta5Nb2Pt", "space_group": "C2/m", "property": "relaxed structure and formation energy", "method": {"name": "r²SCAN", "program": "dft", "known_error": "On alloys and other crystals with few anions or none in our tests, it missed measured formation enthalpies by 0.05 eV per atom and volumes by 1.5% on average. Its competing phases and elements may have used any of our builds. Put on one zero, their energies agreed within 0.13 meV per atom in nine of ten, but about one magnetic run in fifty ended in another state."}, "notes": ["A learned potential took the relaxation's first steps, and DFT finished it. No distortion of lower symmetry was looked for, except any that an order of spins or orbitals brings, so the crystal may be unstable against one.", "The values with spin–orbit coupling rest on a further run, with no atom moved. All the others leave it out.", "The hull is built from a list of measured and predicted phases of these elements, in the same method. Most of those were relaxed by a learned potential and then loosely by DFT, which in a few left the potential's cell as it was.", "In our tests the cohesive energies of 22 transition metals missed by 0.4 eV per atom on average, and a compound carries its elements' errors in proportion.", "The states at the Fermi level are averaged over about 0.1 eV.", "A label such as Ta1 counts that element's sites, in the structure's order.", "The formation energy is relative to bcc Ta, bcc Nb and fcc Pt.", "Our list of phases has no other structure of this formula, so none was compared."], "structure": {"cell": {"a": 10.863, "b": 9.131, "c": 2.867, "beta": 99.56}, "sites": [["Ta", "2a", 0, 0, 0], ["Ta", "8j", 0.1266, 0.2485, 0.7404], ["Nb", "4i", 0.2511, 0, 0.4911], ["Pt", "2b", 0, 0.5, 0]], "relaxed_in": "r²SCAN", "before_relaxation": {"source": "a calculated one from the Alexandria database", "space_group": "C2/m", "cell": {"a": 10.931, "b": 9.201, "c": 2.868, "beta": 99.55}, "sites": [["Ta", "2a", 0, 0, 0], ["Ta", "8j", 0.1265, 0.2484, 0.7415], ["Nb", "4i", 0.251, 0, 0.4916], ["Pt", "2b", 0, 0.5, 0]]}}, "values": {"formation_energy_eV_per_atom": -0.189, "energy_above_hull_meV_per_atom": 68, "cohesive_energy_eV_per_atom": 7.48, "band_gap_eV": 0.0, "states_at_fermi_level_per_eV_per_atom": 0.77, "unenhanced_sommerfeld_coefficient_mJ_per_K2_per_mol_of_atoms": 1.81, "density_g_per_cm3": 15.23, "volume_Å3_per_atom": 17.52, "magnetic_order": "none", "formation_energy_with_spin_orbit_eV_per_atom": -0.192, "band_gap_with_spin_orbit_eV": 0.0, "states_at_fermi_level_with_spin_orbit_per_eV_per_atom": 0.77, "dimensions_of_bonding": 3, "is_polar": false, "nearest_neighbours_Å": {"Ta–Nb": 2.79, "Ta–Ta": 2.82, "Ta–Pt": 2.84}, "neighbours": {"Ta1": "10 Ta (4 at 2.82, 2 at 2.87 and 4 at 3.25 Å) and 4 Nb (2 at 2.85 and 2 at 3.30 Å)", "Ta2": "4 Nb (2 at 2.79, 1 at 3.26 and 1 at 3.30 Å), 8 Ta (5 at 2.82 to 2.87 and 3 at 3.21 to 3.34 Å) and 2 Pt at 2.84 and 3.27 Å", "Nb": "10 Ta (5 at 2.79 to 2.85 and 5 at 3.26 to 3.30 Å), 2 Pt at 2.85 and 3.25 Å and 2 Nb at 2.87 Å", "Pt": "8 Ta (4 at 2.84 and 4 at 3.27 Å), 4 Nb (2 at 2.85 and 2 at 3.25 Å) and 2 Pt at 2.87 Å"}, "lowest_mixture_of_other_formulas": [{"formula": "Ta4Nb4Pt", "space_group": "I4/mmm", "share_of_atoms": 0.562, "formation_energy_eV_per_atom": -0.23, "structure_is_by_analogy": true}, {"formula": "Ta13Pt3", "space_group": "Pmmm", "share_of_atoms": 0.333, "formation_energy_eV_per_atom": -0.381, "structure_is_from": "our own calculations"}, {"formula": "Ta", "space_group": "P-42_1m", "share_of_atoms": 0.104, "formation_energy_eV_per_atom": -0.01, "lies_below_the_elements_reference": true, "structure_is_from": "the Materials Project"}], "energy_above_that_mixture_meV_per_atom": 68}, "notes_on_the_results": {"notes": ["No lower state came from starting with parallel or opposed spins."]}, "run_times": {"relaxation_and_ground_state": ["The learned potential PET-MAD, first guess at the structure, which DFT may not use (8 atoms): 13 s on 4 vCPUs (AMD EPYC).", "r²SCAN single point, 6 runs (8 atoms): from 11 s (240 k-points, light settings) to 29 s (240 k-points, spin-polarised, light settings) on 4 vCPUs (AMD EPYC), summing to 1.9 min.", "r²SCAN single point, 5 runs: from 12 s (8 atoms, 704 k-points) to 23 s (16 atoms, 120 k-points, spin-polarised, light settings) on 16 vCPUs (AMD EPYC), summing to 77 s.", "r²SCAN relaxation, 2 runs (8 atoms): 14 s (264 k-points, 6 steps) and 18 s (704 k-points, 5 steps) on 16 vCPUs (AMD EPYC).", "r²SCAN single point with band energies (8 atoms, 336 k-points, bands at 462 k-points): 14 s on 16 vCPUs (AMD EPYC).", "r²SCAN single point with density of states (8 atoms, 150 k-points, 1,200-point k-mesh for the density of states): 9 s on 16 vCPUs (AMD EPYC).", "r²SCAN+SOC single point with density of states (8 atoms, 150 k-points, 1,200-point k-mesh for the density of states): 39 s on 16 vCPUs (AMD EPYC).", "Together these used 54 vCPU-minutes."]}}